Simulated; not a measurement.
{"formula": "Ta2Fe3Pt4", "space_group": "C2/m", "property": "Bader charges", "method": {"name": "r²SCAN, with Bader's analysis of the density", "program": "our DFT code", "known_error": "In our tests on over 100 crystals, our DFT code's and VASP's mean charges of an element differed by 0.01 e in the median, and by about 0.3 e at most, in perchlorates, where our DFT code's match a calculation with all the electrons."}, "notes": ["Sites are numbered by element in the order of the structure's list, and are given only where an element's atoms differ by 0.05 e or more.", "A Bader charge is not an oxidation state: in a salt it's usually smaller, and in an alloy it also counts how the atoms share the space.", "Our own script averages the atoms' charges, and gives any maximum of the density on a bond between two like atoms of a non-metal or metalloid to those atoms.", "Electrons between the atoms, as in an electride, count as an atom's unless the density has a maximum there.", "The values leave out spin–orbit coupling.", "The remaining notes are on the crystal's structure and ground state.", "r²SCAN puts the magnetic metals Cr, Fe and Co too low in energy beside many of their compounds, so one that has been made can seem unstable, most of all where that element is among its competing phases.", "r²SCAN can give a metal moments that are too large, or that the real one lacks, and can choose the wrong order."], "structure": {"cell": {"a": 8.802, "b": 3.84, "c": 8.256, "beta": 108.52}, "sites": [["Ta", "4i", 0.3324, 0, 0.7769], ["Fe", "2a", 0, 0, 0], ["Fe", "4i", 0.3366, 0, 0.4477], ["Pt", "4i", 0.0072, 0, 0.3356], ["Pt", "4i", 0.3336, 0, 0.1123]], "relaxed_in": "r²SCAN", "starting_structure": "a calculated one from the Alexandria database"}, "values": {"mean_charges_e": {"Ta": 1.48, "Fe": 0.4, "Pt": -1.04}, "charges_of_unlike_sites_e": {"Fe1": 0.44, "Fe2": 0.38, "Pt1": -1.07, "Pt2": -1.01}, "mean_basin_volumes_Å3": {"Ta": 12.8, "Fe": 11.2, "Pt": 18.3}}, "ground_state": {"method": "r²SCAN", "program": "our DFT code", "energy_above_hull_meV_per_atom": 68, "magnetic_order": "ferromagnetic"}, "run_times": {"this_property": ["Our DFT code, r²SCAN single point with Bader charges (9 atoms, 675 k-points, spin-polarised): 51 s on 16 vCPUs (AMD EPYC)."]}}